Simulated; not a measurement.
{"formula": "Mg3CoRh2Sn3", "space_group": "P-62m", "property": "Bader charges", "method": {"name": "r²SCAN, with Bader's analysis of the density", "program": "our DFT code", "known_error": "In our tests on over 100 crystals, our DFT code's and VASP's mean charges of an element differed by 0.01 e in the median, and by about 0.3 e at most, in perchlorates, where our DFT code's match a calculation with all the electrons."}, "notes": ["A Bader charge is not an oxidation state: in a salt it's usually smaller, and in an alloy it also counts how the atoms share the space.", "Our own script averages the atoms' charges, and gives any maximum of the density on a bond between two like atoms of a non-metal or metalloid to those atoms.", "Electrons between the atoms, as in an electride, count as an atom's unless the density has a maximum there.", "The values leave out spin–orbit coupling.", "The remaining notes are on the crystal's structure and ground state.", "r²SCAN puts the magnetic metals Cr, Fe and Co too low in energy beside many of their compounds, so one that has been made can seem unstable, most of all where that element is among its competing phases.", "r²SCAN can give a metal moments that are too large, or that the real one lacks, and can choose the wrong order."], "caution": "The crystal's structure or ground state is in some doubt; see the notes after the results.", "structure": {"cell": {"a": 7.45, "c": 3.271}, "sites": [["Mg", "3f", 0.3886, 0, 0], ["Co", "1a", 0, 0, 0], ["Rh", "2d", "1/3", "2/3", 0.5], ["Sn", "3g", 0.7243, 0, 0.5]], "relaxed_in": "r²SCAN", "starting_structure": "a calculated one from the Alexandria database"}, "values": {"mean_charges_e": {"Mg": 1.59, "Co": -0.81, "Rh": -1.64, "Sn": -0.23}, "mean_basin_volumes_Å3": {"Mg": 5.8, "Co": 16.8, "Rh": 26.4, "Sn": 23.3}}, "ground_state": {"method": "r²SCAN", "program": "our DFT code", "energy_above_hull_meV_per_atom": 72, "magnetic_order": "ferromagnetic", "kind_of_order_is_decided_in_this_method": false}, "notes_on_the_results": {"notes": ["The remaining notes are on the crystal's structure and ground state.", "The magnetic order is undecided, since the lowest states are too close to rank with confidence."]}, "run_times": {"this_property": ["Our DFT code, r²SCAN single point with Bader charges (9 atoms, 720 k-points, spin-polarised): 2.1 min on 4 vCPUs (AMD EPYC)."]}}